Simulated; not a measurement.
{"formula": "NdZnAsO", "space_group": "P4/nmm", "property": "band gap under pressure", "method": {"name": "r²SCAN, from cells of slightly less and more volume with the shape and atoms relaxed, at 0 K", "program": "our DFT code", "known_error": "In our tests of r²SCAN on nine mostly stiff crystals without moments, the gap's dE/d ln V was on average 1.0 eV from the measured one and its dE/dP 7 meV per GPa, though a soft crystal's error per GPa can be many times that; none of those tests used our PAW files with 4f in the core."}, "notes": ["With 4f held in the core, the band edges are those of the other electrons, and the real crystal may have a 4f level between them.", "The remaining notes are on the crystal's structure and ground state.", "Nd is calculated as trivalent, with its 4f electrons held in the core, so their moment and levels are left out. Its PAW file is pslibrary's, regenerated with an added f projector that was set by agreement with VASP.", "The gap in r²SCAN is typically 20 to 30% too narrow, by our tests."], "caution": "Some of these results are doubtful; see the notes after them.", "structure": {"origin_choice": 2, "cell": {"a": 4.038, "c": 9.046}, "sites": [["Nd", "2c", 0.25, 0.25, 0.3693], ["Zn", "2a", 0.75, 0.25, 0], ["As", "2c", 0.25, 0.25, 0.8274], ["O", "2b", 0.75, 0.25, 0.5]], "relaxed_in": "r²SCAN", "starting_structure": "a calculated one from the Materials Project"}, "values": {"gap_slope_with_pressure_meV_per_GPa": -9.7, "gap_slope_with_log_volume_eV": 0.74, "least_direct_gap_slope_with_log_volume_eV": 0.74, "hydrostatic_bulk_modulus_GPa": 76.7}, "ground_state": {"method": "r²SCAN", "program": "our DFT code", "energy_above_hull_meV_per_atom": 0, "band_gap_eV": 1.2, "magnetic_order_without_4f_moments": "none"}, "notes_on_the_results": {"notes": ["With 2% less and more volume (steps of 0.02 in ln V), and the shape and atoms relaxed, the pressure changes by +1.60 and −1.47 GPa, which is a bulk modulus of 76.7 GPa. Each 1% of volume changes a by 0.25% and c by 0.50%.", "The r²SCAN gap changes by −18 meV when squeezed and by +12 meV when stretched, so dE/d ln V is 0.74 eV and dE/dP is −9.7 meV per GPa.", "The gap stays direct, so the least direct gap has nearly the same slope.", "A slope of under 1 eV in the volume is within the method's error, so even its sign is unsure."]}, "run_times": {"this_property": ["Our DFT code, r²SCAN relaxation in a fixed cell, 5 runs (8 atoms, 256 k-points): from 17 s (2 steps) to 25 s (3 steps) on 4 vCPUs (AMD EPYC), summing to 1.8 min.", "Our DFT code, r²SCAN single point with band energies, 3 runs (8 atoms, 64 k-points, bands at 24 k-points): 8 s each on 4 vCPUs (AMD EPYC), summing to 24 s.", "Together these used 8.7 vCPU-minutes."]}}